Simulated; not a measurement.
{"formula": "Sc4ZrNi", "space_group": "P4/mmm", "property": "Bader charges", "method": {"name": "r²SCAN, with Bader's analysis of the density", "program": "our DFT code", "known_error": "In our tests on over 100 crystals, our DFT code's and VASP's mean charges of an element differed by 0.01 e in the median, and by about 0.3 e at most, in perchlorates, where our DFT code's match a calculation with all the electrons."}, "notes": ["Sites are numbered by element in the order of the structure's list, and are given only where an element's atoms differ by 0.05 e or more.", "A Bader charge is not an oxidation state: in a salt it's usually smaller, and in an alloy it also counts how the atoms share the space.", "Our own script averages the atoms' charges, and gives any maximum of the density on a bond between two like atoms of a non-metal or metalloid to those atoms.", "Electrons between the atoms, as in an electride, count as an atom's unless the density has a maximum there."], "structure": {"cell": {"a": 3.169, "c": 12.979}, "sites": [["Sc", "2g", 0, 0, 0.3826], ["Sc", "2h", 0.5, 0.5, 0.1767], ["Zr", "1a", 0, 0, 0], ["Ni", "1d", 0.5, 0.5, 0.5]], "relaxed_in": "r²SCAN", "starting_structure": "a calculated one from the Alexandria database"}, "values": {"mean_charges_e": {"Sc": 0.94, "Zr": -1.56, "Ni": -2.21}, "charges_of_unlike_sites_e": {"Sc1": 1.09, "Sc2": 0.79}, "mean_basin_volumes_Å3": {"Sc": 17.0, "Zr": 36.1, "Ni": 26.4}}, "ground_state": {"method": "r²SCAN", "program": "our DFT code", "energy_above_hull_meV_per_atom": 70, "magnetic_order": "none"}, "run_times": {"this_property": ["Our DFT code, r²SCAN single point with Bader charges (6 atoms, 676 k-points): 28 s on 4 vCPUs (AMD EPYC)."]}}